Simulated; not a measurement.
{"formula": "ZrO2", "space_group": "Pnma", "property": "relaxed structure and formation energy", "method": {"name": "r²SCAN", "program": "dft", "known_error": "On oxides and halides in our tests, it missed measured formation enthalpies by 0.07 eV per atom and volumes by 1% on average. Its competing phases and elements may have used any of our builds. Put on one zero, their energies agreed within 0.13 meV per atom in nine of ten, but about one magnetic run in fifty ended in another state."}, "notes": ["A learned potential took the relaxation's first steps, and DFT finished it. No distortion of lower symmetry was looked for, except any that an order of spins or orbitals brings, so the crystal may be unstable against one.", "The hull is built from a list of measured and predicted phases of these elements, in the same method. Most of those were relaxed by a learned potential and then loosely by DFT, which in a few left the potential's cell as it was.", "In our tests the cohesive energies of 22 transition metals missed by 0.4 eV per atom on average, and a compound carries its elements' errors in proportion.", "A label such as O1 counts that element's sites, in the structure's order.", "The formation energy is relative to ω-Zr (lower in r²SCAN than its usual form) and O₂ molecules.", "A real form can lie above another if it is made at high pressure or temperature. DFT can also misrank two forms, as r²SCAN puts rutile above anatase, and hcp Co above bcc.", "The gap in r²SCAN is typically 20 to 30% too narrow, by our tests."], "caution": "Some of these results are doubtful; see the notes after them.", "values": {"formation_energy_eV_per_atom": -3.715, "energy_above_hull_meV_per_atom": 27, "cohesive_energy_eV_per_atom": 7.51, "band_gap_eV": 4.68, "gap_is_direct": false, "least_direct_gap_eV": 4.82, "density_g_per_cm3": 5.71, "volume_Å3_per_atom": 11.94, "magnetic_order": "none", "dimensions_of_bonding": 3, "is_polar": false, "nearest_neighbours_Å": {"Zr–O": 2.07}, "neighbours": {"Zr": "7 O at 2.07 to 2.25 Å", "O1": "3 Zr (1 at 2.07 and 2 at 2.12 Å)", "O2": "4 Zr (1 at 2.15, 1 at 2.16 and 2 at 2.25 Å)"}, "shortest_distances_of_other_pairs_Å": {"Zr–Zr": 3.44}, "lowest_mixture_of_other_formulas": [{"formula": "Zr7O13", "space_group": "P-1", "share_of_atoms": 0.952, "formation_energy_eV_per_atom": -3.545, "structure_is_by_analogy": true}, {"formula": "O2", "space_group": "C2/m", "share_of_atoms": 0.048, "formation_energy_eV_per_atom": -0.028, "structure_is_from": "the Materials Project"}], "energy_above_that_mixture_meV_per_atom": -337}, "measured": ["Measured on ZrO2 (phase not stated): band gap 5.8 eV (gate oxide).", "Measured on ZrO2 (phase not stated): band gap 5.8 eV (indirect).", "Measured on ZrO2 (P21/c): band gap 5.5 eV.", "Measured on ZrO2 (monoclinic, P21/c): cohesive energy 7.562 eV per atom (0 K).", "Measured on ZrO2 (P21/c): cohesive energy 7.59 eV per atom (atomization enthalpy at 298 K, from measured heats, thermochemical cycle).", "Measured on ZrO2 (phase not stated): density 5.89 g/cm³.", "Measured on ZrO2 (monoclinic, P21/c): density 5.83 g/cm³ (theoretical density).", "Measured on ZrO2 (phase not stated): density 6.1 g/cm³ (ceramic, hot isostatically pressed).", "Measured on ZrO2 (baddeleyite, P21/c): formation enthalpy -1097.5 kJ/mol (298.15 K).", "Measured on ZrO2 (monoclinic, P21/c): formation enthalpy -1100.6 kJ/mol (298 K).", "Measured on ZrO2 (phase not stated): formation enthalpy -1097.5 kJ/mol, or -3.7916 eV/atom (298 K).", "Measured on ZrO2 (monoclinic, P21/c): smallest direct gap 5.3 eV (electron energy loss spectroscopy).", "Measured on ZrO2 (P21/c): volume 11.74 Å³/atom (diffraction).", "Measured on ZrO2 (P21/c): volume 11.70 Å³/atom (diffraction)."], "structure": {"cell": {"a": 7.677, "b": 3.446, "c": 5.418}, "sites": [["Zr", "4c", 0.1693, 0.25, 0.1446], ["O", "4c", 0.3565, 0.25, 0.8703], ["O", "4c", 0.3901, 0.25, 0.392]], "relaxed_in": "r²SCAN", "before_relaxation": {"source": "a calculated one from the Alexandria database", "space_group": "Pnma", "cell": {"a": 7.759, "b": 3.49, "c": 5.493}, "sites": [["Zr", "4c", 0.1703, 0.25, 0.1423], ["O", "4c", 0.3556, 0.25, 0.8668], ["O", "4c", 0.3905, 0.25, 0.3901]]}}, "notes_on_the_results": {"notes": ["Through its 7 O, Zr shares edges with 8 Zr, and corners with 2 Zr.", "The crystal lies 27 meV per atom above another structure of this formula, a measured one (COD 2300296) in space group P2_1/c. That structure has a formation energy of −3.742 eV per atom and 11.8 Å³ per atom, and is listed with 12 atoms in its primitive cell. On its own mesh of k-points, that structure's gap is 4.2 eV in r²SCAN.", "The relaxed crystal is itself among the listed phases, one from the Materials Project, and the Materials Project or the COD lists a sample in its space group.", "No moments survive from a start with parallel spins.", "The band gap is indirect, from a point near k = (0, 0.39, 0) to Γ. The least direct gap lies at a point near k = (0, 0.35, 0). Here k is in the reciprocal axes of the conventional cell."]}, "run_times": {"relaxation_and_ground_state": ["The learned potential PET-MAD, first guess at the structure, which DFT may not use (12 atoms): 11 s on 4 vCPUs (Intel Xeon).", "r²SCAN single point, 2 runs (12 atoms): 9 s (60 k-points, spin-polarised) and 9 s (280 k-points) on 4 vCPUs (AMD EPYC).", "r²SCAN relaxation (12 atoms, 60 k-points, 5 steps): 9 s on 4 vCPUs (AMD EPYC).", "r²SCAN single point with band energies, 2 runs (12 atoms, 60 k-points): 4 s (bands at 24 k-points) and 14 s (bands at 103 k-points) on 4 vCPUs (AMD EPYC).", "Together these used 3.7 vCPU-minutes."]}}